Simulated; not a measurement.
{"formula": "SrAgRhF6", "space_group": "P312", "property": "spin–orbit splittings at the band edges", "method": {"name": "r²SCAN with spin–orbit coupling", "program": "dft", "known_error": "In our tests on 11 semiconductors with no atom heavier than tellurium, r²SCAN's split-off energies were typically 5% under the measured ones (in Carrier and Wei, arXiv:cond-mat/0403409), while its gaps are usually too narrow, and its spin splittings have had only one test against measurement (Sakano et al., arXiv:1205.3005)."}, "notes": ["The bands, and so the gap, were made self-consistent with spin–orbit coupling, with no atom moved.", "Coordinates of k are in the reciprocal axes of the conventional cell.", "The remaining notes are on the crystal's structure and ground state.", "r²SCAN puts Cu's and Ag's filled d levels too high, so such a compound's gap is typically 1 to 2 eV too narrow, and can close."], "values": {"r²SCAN_gap_without_the_coupling_eV": 2.5, "r²SCAN_gap_with_the_coupling_eV": 2.44, "valence_top_at": "near k = (0.67, −0.33, 0.17)", "conduction_bottom_at": "near k = (0.33, 0.33, 0.17)", "valence_spin_splitting_meV": 45, "conduction_spin_splitting_meV": 18}, "structure": {"cell": {"a": 5.774, "c": 4.96}, "sites": [["Ag", "1a", 0, 0, 0], ["Sr", "1d", "1/3", "2/3", 0.5], ["Rh", "1e", "2/3", "1/3", 0], ["F", "6l", 0.3882, 0.0447, 0.7728]], "relaxed_in": "r²SCAN", "starting_structure": "a calculated one from the Alexandria database"}, "ground_state": {"method": "r²SCAN", "program": "dft", "energy_above_hull_meV_per_atom": 49, "magnetic_order": "none"}, "notes_on_the_results": {"notes": ["Without the coupling, neither edge is a threefold level that lies clear of the other bands, so no split-off energy is given.", "Spins at the valence edge: the band's two branches lie 45 meV apart, with their spins along [0 0 1]. The edge is a valley away from the k-points at which time reversal makes them meet, so it has no linear coefficient. Of such points the band comes nearest to the edge at M, 17 meV lower, near which its branches part by 2αk, with α of 0.09 eV Å roughly along [0 1 0] and next to nothing across it.", "Spins at the conduction edge: the band's two branches lie 18 meV apart, with their spins along [0 0 1]. The edge is a valley away from the k-points at which time reversal makes them meet, so it has no linear coefficient."]}, "run_times": {"this_property": ["r²SCAN+SOC single point with band energies (9 atoms, 80 k-points, with a search for the band edges over many further k-points): 16 s on 16 vCPUs (AMD EPYC)."]}}